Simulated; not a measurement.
{"title": "Co-reactant's ligand exchange, on β-Si₃N₄(0001) with 6.0 NH₂ and 6.0 NH per nm²: first SiH₂(NMe₂)₂ binds at N–H and loses NMe₂ as HNMe₂; and in this step NH₃ replaces the grafted group's NMe₂ with NH₂, releasing HNMe₂", "sort": "co-reactant's ligand exchange", "process": "Steps of this sort occur in a co-reactant's half-cycle of atomic layer deposition. These molecules and this surface are one of many combinations that were calculated for comparison, and need not be a working process.", "equation": "N–SiH₂(NMe₂)* + NH₃ → N–SiH₂(NH₂)* + HNMe₂", "notation": "A star marks what is bound to the surface. The atoms before a grafted atom count the surface's hydrogens that its ligands have taken, and it may be bonded to more. NMe₂ is dimethylamido.", "surface": "β-Si₃N₄(0001) with 6.0 NH₂ and 6.0 NH per nm², carrying the product of N–H* + SiH₂(NMe₂)₂ → N–SiH₂(NMe₂)* + HNMe₂. Its Si atom is bonded to one NH of the face's own", "molecules": ["SiH₂(NMe₂)₂, bis(dimethylamino)silane", "NH₃, ammonia", "HNMe₂, dimethylamine"], "series": [{"series": "on several surfaces: first SiH₂(NMe₂)₂ binds at X–H and loses NMe₂ as HNMe₂; and in this step NH₃ replaces the grafted group's NMe₂ with NH₂, releasing HNMe₂", "what_changes": "the surface", "here": "β-Si₃N₄(0001) with 6.0 NH₂ and 6.0 NH per nm²"}, {"series": "on β-Si₃N₄(0001) with 6.0 NH₂ and 6.0 NH per nm²: first SiH₂L₂ binds at N–H and loses L as HL; and in this step NH₃ replaces the grafted group's L with NH₂, releasing HL", "what_changes": "the ligand L", "here": "NMe₂"}, {"series": "on β-Si₃N₄(0001) with 6.0 NH₂ and 6.0 NH per nm²: first a precursor of Si binds at N–H and loses NMe₂ as HNMe₂; and in this step NH₃ replaces the grafted group's NMe₂ with NH₂, releasing HNMe₂", "what_changes": "the rest of the precursor", "here": "SiH₂(NMe₂)₂"}], "method": {"slab": "The slab was cut from the bulk crystal, with five atomic planes. Its lowest layers are held at the bulk's places, and their cut bonds are capped with H. Its top was annealed with the learned potential PET-MAD-S 1.6, and r²SCAN+rVV10 then chose among several forms. The cell has r²SCAN+rVV10's own lattice constants. The crystal's own narrow channels run straight through the slab, to its held back. For this record DFT relaxed all but the 60 held atoms of the slab's 170 (Si₄₆C₂H₅₂N₇₀), in a periodic cell of 13.16 by 13.16 Å at 120° (1.50 nm²) that is 27.5 Å high. Any DFT that went into making the slab beforehand, as for its lattice constants, was done in our DFT code, another plane-wave PAW code.", "dft": "Plane-wave PAW DFT in VASP 6.6.1, with a cutoff of 500 eV, the Γ point alone, Gaussian smearing of 0.01 eV and a dipole correction. Each gas is one molecule in a box, at the same cutoff. The PAW datasets are VASP's C_GW_new, H_GW, N_GW_new and Si, whose projectors are applied in real space on slabs. Structures were converged on r²SCAN+rVV10's own forces, to 0.03 eV/Å unless a doubt says otherwise, by our optimiser, in which a learned potential only chooses the next point. Each energy is then a single point from a fresh start, with its total moment held at a whole number. Where a closed shell on a slab had orbitals that polarise easily, or a narrow gap, a start with opposed moments was tried too, and a triplet if that won, if the gap was narrow or, in r²SCAN+rVV10, if one atom had filled and empty levels close together. A molecule with a small gap was tried at other total moments. Other methods began from r²SCAN+rVV10's moments, and on a slab kept an open shell's total. The lowest state is given, and that search can miss a lower one. The values in HSE06-D3(BJ), rev-vdW-DF2 and RPBE are such single points on r²SCAN+rVV10's structures, and not those methods' own minima or saddles. RPBE has no dispersion term, so can put a state that dispersion binds, as it does a large adsorbed molecule, far too high. Short launches in RPBE start each run, seed its spins, and print the charges of r²SCAN+rVV10's orbitals, which they then hold still. Their energies and forces, of which VASP can warn, aren't used.", "search": "Paths were searched with the potential PET-MAD (PET-MAD-S 1.6, learned from r²SCAN without spin), with D3(BJ) added. From 4 choices of reacting atoms it relaxed 237 poses with the bonds half made, tried to climb from 34 of them to saddles, and drove the bonds from 20 other starts, and found 45 paths, repeats included. The choices were of these sorts: at the grafted Si, with the molecule's hydrogen going straight to the NMe₂; at the grafted Si, with the molecule's proton passed on by an NH₂ bonded to one Si; at the grafted Si, with the molecule's proton passed on by an NH bonded to two Si. A second learned potential made 162 further searches for saddles and relaxed 200 poses of the adsorbed gas. 6 of the lowest paths were then tried in DFT. The record gives one that runs downhill from the gas if there is one, and otherwise the lowest, preferring those without side reactions. Each saddle has a negative curvature in DFT, and was followed down on both sides. A lower path, or another reaction altogether, may exist. Any barrier between the gas and the path's start wasn't searched for in DFT.", "clusters": "A value “on a cluster” is the slab's in HSE06-D3(BJ), plus the named method's less HSE06-D3(BJ)'s on C2H13N3Si, which is cut from each structure around the reacting atoms, with H on its 1 cut bonds. A gas is its own cluster. Those runs are PySCF's, all-electron and scalar-relativistic (X2C), with density fitting and no counterpoise correction. The functionals are in x2c-TZVPPall with added diffuse functions, and the VV10 and rVV10 terms are evaluated on densities that were converged without them. CCSD(T) is on restricted Hartree–Fock orbitals in x2c-TZVPPall, with a frozen core, and without the empty natural orbitals that MP2 and HSE06 hardly fill. MP2 adds those orbitals and the step to x2c-QZVPPall with diffuse functions, without extrapolating. Whatever the cluster leaves out, such as most of a molecule's binding by dispersion, stays the hybrid's. As a test of the cut, the change from r²SCAN+rVV10 to HSE06-D3(BJ) in the barrier differs by 0.01 eV between cluster and slab, or 1% of that value. In six other cases, ωB97M-V's values on a cluster lay a mean 0.07 eV (6%) from its values on the whole slab in our DFT code, mostly binding more, and 0.19 eV (25%) for one adsorption.", "zero_point_terms": "They are harmonic, from the vibrations of 18 atoms at and around the reacting bonds, with all the others held. Each is for r²SCAN+rVV10's own states, and needn't suit a method whose value is between others. DFT's are from central differences of 0.03 Å, which soften the turning of an X–H, so that a free H₂'s or HF's reads up to about 200i cm⁻¹. "}, "known_errors": ["This sort of step missed our check against measurements. Against 4 measured apparent activation energies, of silanes with silica's OH and of water with Al–CH₃, with zero-point terms added, r²SCAN+rVV10 was off by 0.27 eV on average (31% of their mean size), and too low in 2. On the same structures the error was 0.26 eV (30%) in HSE06-D3(BJ), 0.28 eV (33%) in rev-vdW-DF2, 0.48 eV (56%) in RPBE. Of 5 differences over 0.3 eV between those cases, r²SCAN+rVV10 had the right sign in 3, and was off by 0.45 eV (55%) on average. One reference was measured in supercritical CO₂, and one is our slope through two measured rates. No barrier of a metal precursor, or on a nitride, was checked. As a rough test of energies, one molecule's ligand exchanges in r²SCAN+rVV10 released this share of a whole cycle's measured heat, which includes the film's condensation: 72% for Al₂O₃. These checks, and any counts of repeated searches, are from calculations in our DFT code, another code. On our DFT code's structures for 81 cases, VASP's barriers and energies differed from that code's by a mean 0.016 eV in r²SCAN+rVV10 (1.4% of their mean size), by 0.009 eV or less in HSE06-D3(BJ) and RPBE (under 1%), and by 0.031 eV in rev-vdW-DF2 (3%). In the 38 quickest of 64 cases that were repeated whole, r²SCAN+rVV10's values differed by a median 0.013 eV (1%). But three of those searches ended with another path or site, and had values up to fourfold, or 1.5 eV, apart.", "In 97 random steps of this kind, searched with one potential, a second search with twice the tries found a path more than 0.1 eV lower, or one with no barrier, in 16, where barriers averaged 0.9 eV. Three slower ones hadn't ended, and neither search can find a mechanism that wasn't among its routes.", "In our DFT code, a finer k-mesh moved barriers and reaction energies by under 0.01 eV on average (under 1%), and by 0.17 eV at most.", "Energies are electronic ones, extrapolated to no smearing, with no zero-point, thermal or entropy terms and no spin–orbit coupling. They hold for this slab and coverage, and the slab's size wasn't varied for this case."], "reacting_bonds": {"site_and_mechanism": "at the grafted Si, with the molecule's hydrogen going straight to the NMe₂", "bonds_to_form": ["H172–N163", "Si159–N171"], "bonds_to_break": ["N171–H172"], "bonds_free_to_break_or_stay": ["Si159–N163"]}, "outcome": "One saddle was found on the path.", "values": [{"quantity": "barrier", "definition": "The energy of the saddle less that of the adsorbed complex. The path itself starts 0.19 eV above the latter, and no barrier between those two was calculated.", "eV": {"r²SCAN+rVV10": 1.4, "CCSD(T) on a cluster": 1.58, "HSE06-D3(BJ)": 1.46, "rev-vdW-DF2": 1.35, "RPBE": 1.61, "ωB97M-V on a cluster": 1.55}, "agreement": "The slab's 3 methods with dispersion span 0.11 eV, or 8% of r²SCAN+rVV10's value.", "zero_point_term_to_add_eV": {"r²SCAN+rVV10": -0.04}}, {"quantity": "saddle's energy from the gas", "definition": "The energy of the saddle less that of the reactants apart. It's negative where the saddle lies below the gas's level.", "eV": {"r²SCAN+rVV10": 1.13, "CCSD(T) on a cluster": 1.31, "HSE06-D3(BJ)": 1.17, "rev-vdW-DF2": 1.08, "RPBE": 1.55, "ωB97M-V on a cluster": 1.28}, "agreement": "The slab's 3 methods with dispersion agree on the sign, and span 0.09 eV, or 8% of r²SCAN+rVV10's value. RPBE, without dispersion, has the same sign as r²SCAN+rVV10.", "zero_point_term_to_add_eV": {"r²SCAN+rVV10": -0.02}}, {"quantity": "reverse barrier", "definition": "The energy of the saddle less that of the path's end.", "eV": {"r²SCAN+rVV10": 1.25, "CCSD(T) on a cluster": 1.41, "HSE06-D3(BJ)": 1.3, "rev-vdW-DF2": 1.17, "RPBE": 1.54, "ωB97M-V on a cluster": 1.41}, "agreement": "The slab's 3 methods with dispersion span 0.13 eV, or 10% of r²SCAN+rVV10's value.", "zero_point_term_to_add_eV": {"r²SCAN+rVV10": -0.08}}, {"quantity": "adsorption energy", "definition": "The energy of the adsorbed complex less that of the reactants apart. It's negative where the gas binds, before it reacts. Only places near the reacting sites were searched.", "eV": {"r²SCAN+rVV10": -0.28, "CCSD(T) on a cluster": -0.27, "HSE06-D3(BJ)": -0.29, "rev-vdW-DF2": -0.27, "RPBE": -0.07, "ωB97M-V on a cluster": -0.27}, "agreement": "The slab's 3 methods with dispersion agree on the sign, and span 0.02 eV, or 7% of r²SCAN+rVV10's value. RPBE, without dispersion, has the same sign as r²SCAN+rVV10.", "zero_point_term_to_add_eV": {"r²SCAN+rVV10": 0.03}}, {"quantity": "reaction energy", "definition": "The energy of the products apart less that of the reactants apart. It's negative where the step releases energy. The surface after was relaxed from this path's end, and may not be in its lowest form.", "eV": {"r²SCAN+rVV10": 0.12, "CCSD(T) on a cluster": 0.13, "HSE06-D3(BJ)": 0.12, "rev-vdW-DF2": 0.13, "RPBE": -0.18, "ωB97M-V on a cluster": 0.12}, "agreement": "The slab's 3 methods with dispersion agree on the sign, and span 0.01 eV, or 8% of r²SCAN+rVV10's value. RPBE, without dispersion, has the opposite sign to r²SCAN+rVV10.", "zero_point_term_to_add_eV": {"r²SCAN+rVV10": 0.04}}, {"quantity": "reaction energy before anything leaves", "definition": "The energy of the path's end less that of the reactants apart.", "eV": {"r²SCAN+rVV10": -0.12, "CCSD(T) on a cluster": -0.11, "HSE06-D3(BJ)": -0.13, "rev-vdW-DF2": -0.08, "RPBE": 0.0, "ωB97M-V on a cluster": -0.12}, "agreement": "The slab's 3 methods with dispersion agree on the sign, and span 0.05 eV, or 42% of r²SCAN+rVV10's value.", "zero_point_term_to_add_eV": {"r²SCAN+rVV10": 0.06}}, {"quantity": "desorption energy of what leaves", "definition": "The energy of the products apart less that of the path's end. It includes the surface's relaxation afterwards, and no barrier to it was searched for.", "eV": {"r²SCAN+rVV10": 0.24, "CCSD(T) on a cluster": 0.24, "HSE06-D3(BJ)": 0.25, "rev-vdW-DF2": 0.21, "RPBE": -0.18, "ωB97M-V on a cluster": 0.24}, "agreement": "The slab's 3 methods with dispersion agree on the sign, and span 0.04 eV, or 17% of r²SCAN+rVV10's value. RPBE, without dispersion, has the opposite sign to r²SCAN+rVV10.", "zero_point_term_to_add_eV": {"r²SCAN+rVV10": -0.02}}], "rate_constants": {"about": "log₁₀ of rates in s⁻¹ over one saddle at one site, by harmonic transition-state theory. Each takes its method's energies, and r²SCAN+rVV10's quantum vibrations of the atoms that the zero-point terms cover, with those under 50 cm⁻¹ raised to that. The spread is that of the methods with dispersion. It isn't the whole error, since tunnelling, other paths, anharmonic motion and the other atoms' entropy are left out. None is given where a barrier is too low for the theory, or from a molecule that the method binds by under 3kT. They haven't been checked against measurements, and aren't rates of growth or etching.", "tables": [{"of": "From the gas over the saddle. It's for a free site and an ideal gas at 1 Torr, and holds while adsorbed molecules mostly desorb again. None is given where they would mostly fill the site.", "rates": [{"celsius": 100, "log10_per_second": {"r²SCAN+rVV10": -12.6, "CCSD(T) on a cluster": -15.1, "HSE06-D3(BJ)": -13.2, "rev-vdW-DF2": -12.0, "RPBE": -18.3, "ωB97M-V on a cluster": -14.7}, "spread_in_decades": 3.1}, {"celsius": 200, "log10_per_second": {"r²SCAN+rVV10": -9.5, "CCSD(T) on a cluster": -11.4, "HSE06-D3(BJ)": -10.0, "rev-vdW-DF2": -9.0, "RPBE": -13.9, "ωB97M-V on a cluster": -11.1}, "spread_in_decades": 2.4}, {"celsius": 300, "log10_per_second": {"r²SCAN+rVV10": -7.4, "CCSD(T) on a cluster": -9.0, "HSE06-D3(BJ)": -7.8, "rev-vdW-DF2": -7.0, "RPBE": -11.1, "ωB97M-V on a cluster": -8.8}, "spread_in_decades": 2.0}, {"celsius": 400, "log10_per_second": {"r²SCAN+rVV10": -5.9, "CCSD(T) on a cluster": -7.3, "HSE06-D3(BJ)": -6.3, "rev-vdW-DF2": -5.6, "RPBE": -9.0, "ωB97M-V on a cluster": -7.1}, "spread_in_decades": 1.7}]}, {"of": "From the adsorbed complex over the saddle. The molecule can desorb instead, so this doesn't rank gases by how readily they react.", "rates": [{"celsius": 100, "log10_per_second": {"r²SCAN+rVV10": -8.0, "CCSD(T) on a cluster": -10.3, "HSE06-D3(BJ)": -8.7, "rev-vdW-DF2": -7.3, "RPBE": null, "ωB97M-V on a cluster": -9.9}, "spread_in_decades": 3.0}, {"celsius": 200, "log10_per_second": {"r²SCAN+rVV10": -4.2, "CCSD(T) on a cluster": -6.1, "HSE06-D3(BJ)": -4.8, "rev-vdW-DF2": -3.7, "RPBE": null, "ωB97M-V on a cluster": -5.8}, "spread_in_decades": 2.4}, {"celsius": 300, "log10_per_second": {"r²SCAN+rVV10": -1.8, "CCSD(T) on a cluster": -3.3, "HSE06-D3(BJ)": -2.3, "rev-vdW-DF2": -1.4, "RPBE": null, "ωB97M-V on a cluster": -3.1}, "spread_in_decades": 1.9}, {"celsius": 400, "log10_per_second": {"r²SCAN+rVV10": -0.1, "CCSD(T) on a cluster": -1.4, "HSE06-D3(BJ)": -0.5, "rev-vdW-DF2": 0.3, "RPBE": null, "ωB97M-V on a cluster": -1.2}, "spread_in_decades": 1.7}]}, {"of": "Backwards from the path's end over the saddle. The molecule can desorb instead, so this doesn't rank gases by how readily they react.", "rates": [{"celsius": 100, "log10_per_second": {"r²SCAN+rVV10": -4.7, "CCSD(T) on a cluster": -6.9, "HSE06-D3(BJ)": -5.4, "rev-vdW-DF2": -3.6, "RPBE": null, "ωB97M-V on a cluster": -6.8}, "spread_in_decades": 3.3}, {"celsius": 200, "log10_per_second": {"r²SCAN+rVV10": -1.4, "CCSD(T) on a cluster": -3.1, "HSE06-D3(BJ)": -1.9, "rev-vdW-DF2": -0.5, "RPBE": null, "ωB97M-V on a cluster": -3.0}, "spread_in_decades": 2.6}, {"celsius": 300, "log10_per_second": {"r²SCAN+rVV10": 0.8, "CCSD(T) on a cluster": -0.7, "HSE06-D3(BJ)": 0.3, "rev-vdW-DF2": 1.5, "RPBE": null, "ωB97M-V on a cluster": -0.6}, "spread_in_decades": 2.2}, {"celsius": 400, "log10_per_second": {"r²SCAN+rVV10": 2.3, "CCSD(T) on a cluster": 1.1, "HSE06-D3(BJ)": 1.9, "rev-vdW-DF2": 2.9, "RPBE": null, "ωB97M-V on a cluster": 1.1}, "spread_in_decades": 1.8}]}]}, "notes": ["A separate search over sites and conformers found no product of this equation alone that lies more than 0.05 eV below this path's.", "HSE06-D3(BJ)'s exact exchange is on VASP's coarser grid (PRECFOCK = Fast). "], "states": {"about": "All of these are r²SCAN+rVV10's, unless a key names another method. An atom's number is its place in the cell, and a bonded neighbour is any atom within about 1.3 times the sum of the covalent radii, which at a saddle can be a mere contact. Energies count from the surface before the step, with any arriving gas far away. An imaginary wavenumber is from DFT's curvature along a direction that the optimiser's model gave, so its size is roughly a lower limit. Stiff vibrations are the harmonic ones above 1300 cm⁻¹, of the atoms around the reacting bonds alone. A slab's gap and edges are those of the whole thin slab at its k-points, surface states and underside included, so they aren't the material's own. Where a molecule has no bound empty level, its LUMO is a state of its box. The dipole is the whole cell's, and is positive where its positive end is on top. Bader's charges are from VASP's smooth valence density, in basins that critic2 found, and in tests lay up to 0.23 e from those of our DFT code (about 6% of Si's, and 10% of H's). ", "in_order": [{"state": "the surface before the step", "is": "a minimum", "lengths_Å": {"Si159–N163": 1.73}, "bonded_neighbours_Å": {"Si159": "H160 1.49, H161 1.49, N133 1.70, N163 1.73", "N163": "C162 1.45, C164 1.45, Si159 1.73"}, "bader_charges_e": {"Si159": 2.87, "N163": -1.56}, "gap_eV": {"r²SCAN+rVV10": 3.79, "HSE06-D3(BJ)": 4.21}, "band_edges_from_the_vacuum_eV": {"r²SCAN+rVV10": {"highest_filled": -4.37, "lowest_empty": -0.58}, "HSE06-D3(BJ)": {"highest_filled": -4.99, "lowest_empty": -0.78}}, "dipole_e_Å": 0.64}, {"state": "the arriving gas", "is": "a molecule of NH₃", "lengths_Å": {"N171–H172": 1.01}, "stiff_vibrations_per_cm": [1663, 1665, 3449, 3570, 3574], "bonded_neighbours_Å": {"N171": "H173 1.01, H172 1.01, H174 1.01", "H172": "N171 1.01"}, "bader_charges_e": {"N171": -1.23, "H172": 0.41}, "homo_lumo_gap_eV": {"r²SCAN+rVV10": 6.21, "HSE06-D3(BJ)": 6.75}}, {"state": "the adsorbed complex", "is": "a minimum off the path, the lowest that was found with the gas whole, which may lie at another site", "energy_eV": -0.28, "lengths_Å": {"N171–H172": 1.02, "N171–H145": 2.4, "N171–H153": 2.4}, "bonded_neighbours_Å": {"H145": "N141 1.01", "H153": "N150 1.02", "N171": "H174 1.02, H173 1.02, H172 1.02", "H172": "N171 1.02"}, "bader_charges_e": {"H145": 0.45, "H153": 0.44, "N171": -1.26, "H172": 0.44, "sum over the atoms from the gas": 0.01}, "gap_eV": {"r²SCAN+rVV10": 3.53, "HSE06-D3(BJ)": 3.92}, "dipole_e_Å": 0.9}, {"state": "the path's start", "is": "a minimum", "energy_eV": -0.08, "lengths_Å": {"H172–N163": 2.29, "Si159–N171": 3.58, "N171–H172": 1.02, "Si159–N163": 1.73}}, {"state": "the saddle", "is": "a saddle", "energy_eV": 1.13, "lengths_Å": {"H172–N163": 1.23, "Si159–N171": 2.08, "N171–H172": 1.37, "Si159–N163": 1.89}, "angles_deg": {"N171–H172–N163": 134, "Si159–N163–H172": 81, "H172–N171–Si159": 71, "N163–Si159–N171": 74}, "imaginary_wavenumber_per_cm": 1098, "bonded_neighbours_Å": {"Si159": "H161 1.49, H160 1.49, N133 1.78, N163 1.89, N171 2.08", "N163": "H172 1.23, C162 1.46, C164 1.46, Si159 1.89", "N171": "H174 1.01, H173 1.01, Si159 2.08", "H172": "N163 1.23"}, "bader_charges_e": {"Si159": 2.86, "N163": -1.42, "N171": -1.46, "H172": 0.51}, "gap_eV": {"r²SCAN+rVV10": 3.63, "HSE06-D3(BJ)": 4.03}, "dipole_e_Å": 0.8}, {"state": "the path's end", "is": "a minimum", "energy_eV": -0.12, "lengths_Å": {"H172–N163": 1.01, "Si159–N171": 1.73, "N171–H172": 6.03, "Si159–N163": 4.02}, "bonded_neighbours_Å": {"Si159": "H160 1.49, H161 1.49, N133 1.70, N171 1.73", "N163": "H172 1.01, C162 1.45, C164 1.45", "N171": "H173 1.01, H174 1.01, Si159 1.73", "H172": "N163 1.01"}, "bader_charges_e": {"Si159": 2.87, "N163": -1.14, "N171": -1.64, "H172": 0.39}, "gap_eV": {"r²SCAN+rVV10": 3.69, "HSE06-D3(BJ)": 4.12}, "dipole_e_Å": 0.74}, {"state": "the surface after the step", "is": "a minimum", "lengths_Å": {"Si159–N171": 1.73}, "stiff_vibrations_per_cm": [1571, 2151, 2171, 3356, 3507, 3597], "bonded_neighbours_Å": {"Si159": "H161 1.49, H160 1.49, N133 1.70, N171 1.73", "N171": "H173 1.01, H174 1.01, Si159 1.73"}, "bader_charges_e": {"Si159": 2.88, "N171": -1.64}, "gap_eV": {"r²SCAN+rVV10": 3.77, "HSE06-D3(BJ)": 4.18}, "band_edges_from_the_vacuum_eV": {"r²SCAN+rVV10": {"highest_filled": -4.3, "lowest_empty": -0.53}, "HSE06-D3(BJ)": {"highest_filled": -4.92, "lowest_empty": -0.73}}, "dipole_e_Å": 0.71}, {"state": "the leaving gas", "is": "a molecule of C₂H₇N", "lengths_Å": {"H172–N163": 1.01}, "bonded_neighbours_Å": {"N163": "H172 1.01, C162 1.45, C164 1.45", "H172": "N163 1.01"}, "bader_charges_e": {"N163": -1.14, "H172": 0.39}, "homo_lumo_gap_eV": {"r²SCAN+rVV10": 5.13, "HSE06-D3(BJ)": 5.61}}]}, "structures": {"about": "Positions in Å of the reacting groups and the atoms that hold them, with the vacuum along +z. The slab is periodic in its plane, so two bonded atoms may be printed a cell apart. The minima and saddles are r²SCAN+rVV10's.", "the path's start": "N133 1.99 8.94 14.42; Si159 1.90 9.42 16.06; H160 0.52 9.38 16.62; H161 2.46 10.78 16.18; C162 2.30 7.03 17.33; N163 2.83 8.37 17.08; C164 4.27 8.35 16.88; H165 2.75 6.60 18.23; H166 1.22 7.07 17.48; H167 2.51 6.34 16.49; H168 4.63 9.37 16.71; H169 4.57 7.74 16.01; H170 4.77 7.96 17.77; N171 2.36 10.62 19.40; H172 2.56 9.79 18.86; H173 3.17 10.81 19.99; H174 1.60 10.39 20.03", "the saddle": "N133 1.99 8.96 14.46; Si159 1.74 9.49 16.14; H160 0.30 9.13 16.35; H161 2.27 10.87 15.95; C162 2.33 6.85 16.94; N163 2.87 8.21 16.94; C164 4.26 8.24 16.48; H165 2.96 6.20 17.56; H166 1.32 6.85 17.35; H167 2.30 6.43 15.93; H168 4.63 9.27 16.53; H169 4.35 7.89 15.45; H170 4.88 7.61 17.13; N171 1.77 9.94 18.17; H172 2.58 8.87 17.93; H173 2.17 10.82 18.46; H174 0.92 9.79 18.70", "the path's end": "N133 1.96 8.92 14.43; Si159 2.25 9.37 16.05; H160 2.26 8.09 16.81; H161 3.55 10.05 16.26; C162 3.83 5.62 17.98; N163 4.55 6.86 18.18; C164 5.32 7.25 17.01; H165 4.46 4.77 17.64; H166 3.32 5.32 18.90; H167 3.06 5.78 17.21; H168 5.83 8.19 17.20; H169 4.64 7.41 16.16; H170 6.06 6.49 16.68; N171 1.10 10.53 16.62; H172 5.17 6.77 18.98; H173 1.30 10.97 17.50; H174 0.11 10.28 16.59"}, "run_times": ["search for the lowest product with the learned potential PET-MAD and D3(BJ), 2 runs (174 to 180 atoms): 618 to 760 s each on 16 vCPUs (Intel Xeon).", "first guesses at the step's saddles with the learned potential PET-MAD and D3(BJ), 2 runs (174 to 180 atoms): 759 to 950 s each on 16 vCPUs (AMD EPYC).", "relaxations with a learned potential, and not DFT, 3 runs (164 to 174 atoms): 47 to 68 s each on one shared H100.", "checks of the proposed structures with the learned potential PET-MAD and D3(BJ), 3 runs (174 to 180 atoms): 90 to 275 s each on 8 vCPUs (AMD EPYC, Intel Xeon).", "search for the step's paths with the learned potential PET-MAD and D3(BJ) (174 atoms): 8,932 s on 16 vCPUs (AMD EPYC).", "searches for saddles and their ends with a learned potential, and not DFT, 3 runs (174 atoms): 32 to 414 s each on one shared H100.", "single points of a molecule or a capped cluster in HSE06-D3(BJ), ωB97M-V, r²SCAN+rVV10, in a triple-zeta basis, in PySCF, 7 runs (4 to 19 atoms): 7 to 109 s each on 8 vCPUs (AMD EPYC, Intel Xeon).", "CCSD(T) of a molecule or a capped cluster in a triple-zeta basis, with MP2 in a quadruple-zeta one, in PySCF, 7 runs (4 to 19 atoms): 7 to 211 s each on 8 vCPUs (AMD EPYC, Intel Xeon)."]}